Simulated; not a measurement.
{"formula": "Y4RhZn3", "space_group": "P4/mmm", "property": "optical response and colour of a metal", "method": {"name": "r²SCAN", "program": "dft", "known_error": "In our tests on 21 metals, its reflectance near 633 nm missed the measured one by 4 percentage points in the median, but by 19 to 28 in copper, TiN and AuAl₂, and in an earlier test by 38 in VN."}, "notes": ["The spectrum is that of independent particles, without local fields or spin–orbit coupling. The free electrons' damping isn't calculated, but taken as 0.1 eV. The transitions between bands are smeared by 0.1 eV, and their lifetimes, which would smooth peaks and dips, are left out.", "A reflectance is a flat surface's at normal incidence, and the colour is that of its mirror reflection in daylight. They and ε are means over polarisations. The film is free-standing and has that mean ε, and the sunlight is AM1.5G. The sphere is far smaller than the wavelength, and a value for a range is a mean over photon energy.", "The lowest plasmon is taken as the first energy at which ε₁ rises through zero with an ε₂ under 2, or under 5 if that zero is sharp. The strongest peak of energy loss can lie far higher. Over 8 eV ε₁ often grazes zero, so the plasmon can be many eV wide, and another zero could have counted. Its energy hasn't been tested against measurement."], "structure": {"cell": {"a": 3.521, "c": 14.139}, "sites": [["Y", "2g", 0, 0, 0.1165], ["Y", "2g", 0, 0, 0.3725], ["Rh", "1c", 0.5, 0.5, 0], ["Zn", "1d", 0.5, 0.5, 0.5], ["Zn", "2h", 0.5, 0.5, 0.2471]], "relaxed_in": "r²SCAN", "starting_structure": "a calculated one from the Alexandria database"}, "values": {"unscreened_plasma_energy_of_free_electrons_eV": 4.22, "least_unscreened_plasma_energy_over_polarisations_eV": 3.41, "polarisation_of_plasmon_and_onset": "across c", "lowest_plasmon_eV": 12.69, "interband_onset_eV": null, "reflectance_percent": {"450 nm": 44, "550 nm": 45, "633 nm": 52, "650 nm": 54}, "permittivity_at_633_nm": {"ε1": -3.0, "ε2": 14}, "interband_ε2": {"0.5 eV": 34, "0.75 eV": 21, "1 eV": 18, "1.25 eV": 20, "1.5 eV": 18, "2 eV": 13, "3 eV": 12, "5 eV": 7.5}, "plasmonic_quality_−ε1/ε2_at_633_nm": 0.22, "colour_CIELAB": {"L*": 73, "a*": 4, "b*": 2, "C*": 4}, "sunlight_absorbed_by_an_opaque_piece_percent": 45, "daylight_through_a_10_nm_film_percent": 35, "width_of_hyperbolic_range_eV": 0.0, "absorption_of_a_small_sphere_in_water_um2_per_um3": {"400 to 700 nm": 19, "700 to 1350 nm": 7.4}, "mean_interband_ε2_from_800_to_2500_nm": 21}, "ground_state": {"method": "r²SCAN", "program": "dft", "energy_above_hull_meV_per_atom": 12, "magnetic_order": "none"}, "notes_on_the_results": {"notes": ["The free electrons' plasma energy is 4.22 eV (4.6 across c and 3.4 along c). The plasmon is given for light polarised across c, where the crystal conducts best. That polarisation's ε₁ first rises through zero at 2.12 eV, but with an ε₂ of 11 that is too damped to count as a plasmon. The lowest zero that is sharp, or has little loss, is the plasmon at 12.69 eV.", "For light polarised across c, the ε₂ of the transitions between bands is already over 1 at 0.3 eV, the lowest energy that is looked at, so no onset is given. A clear window, in which it stays under 1 just above the plasmon, is looked for only where the plasmon lies under 5 eV.", "At 633 nm, depending on the polarisation, it reflects 51% across c and 55% along c, a contrast of 4 points.", "The absorption of a small sphere of it in water has no strong, clear peak between 0.5 and 5 eV, but rises to 71 μm² per μm³ by 5 eV. The sphere's plasmon needs ε₁ near −3.5 and a small ε₂.", "From 2.98 eV to 3.67 eV, ε₁ is negative for one polarisation and positive for another, and that is the widest of several such stretches. But to count as hyperbolic it has to be larger in size than ε₂ in both, and no such range is 0.05 eV wide. Within that stretch it comes nearest at 3.56 eV, where ε is −1.5 + 9.8i across c and 0.42 + 10i along c."]}, "run_times": {"this_property": ["r²SCAN single point with independent-particle optics (8 atoms, 324 k-points, 162-point k-mesh for the optics, 126 bands, k·p interpolation between the k-points): 44 s on 4 vCPUs (AMD EPYC)."]}}